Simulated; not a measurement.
{"formula": "Na6FeS4", "space_group": "P6_3mc", "property": "electric field gradients and quadrupole couplings", "method": {"name": "r²SCAN", "program": "dft", "known_error": "In our tests on 74 crystals, none a known magnet or with a U, 83 quadrupole couplings lay typically 10% from the measured ones, but small ones can be far off, and in four salts with nearly degenerate d orbitals Fe's Mössbauer splittings were mostly 1.6 to 3 times too large."}, "notes": ["The gradients are for atoms at rest. Vzz is the tensor's principal value of largest size. A coupling is the size of eQVzz/h, for the isotope's tabulated quadrupole moment Q (Stone, IAEA, INDC(NDS)-0833, 2021). A site's number counts its element's sites in the structure's order.", "The remaining notes are on the crystal's structure and ground state.", "r²SCAN can choose the wrong magnetic order, or give one to a crystal that really has none."], "caution": "Some of these results are doubtful; see the notes after them.", "values": {"sites": {"Na1": {"Vzz_1e21_V_per_m2": 0.96, "asymmetry": 0.93, "isotope": "23Na", "quadrupole_coupling_size_MHz": 2.41, "highest_NQR_line_MHz": 1.37}, "Na2": {"Vzz_1e21_V_per_m2": -0.41, "asymmetry": 0.35, "isotope": "23Na", "quadrupole_coupling_size_MHz": 1.04, "highest_NQR_line_MHz": 0.531}, "Fe": {"Vzz_1e21_V_per_m2": 17.3, "asymmetry": 0.01}, "S1": {"Vzz_1e21_V_per_m2": 1.93, "asymmetry": 0.59, "isotope": "33S", "quadrupole_coupling_size_MHz": 3.24, "highest_NQR_line_MHz": 1.71}, "S2": {"Vzz_1e21_V_per_m2": 2.61, "asymmetry": 0.77, "isotope": "33S", "quadrupole_coupling_size_MHz": 4.39, "highest_NQR_line_MHz": 2.4}}}, "structure": {"cell": {"a": 8.895, "c": 6.883}, "sites": [["Na", "6c", 0.1472, 0.8528, 0], ["Na", "6c", 0.4688, 0.5312, 0.3291], ["Fe", "2b", "1/3", "2/3", 0.7098], ["S", "2b", "1/3", "2/3", 0.0548], ["S", "6c", 0.188, 0.812, 0.6052]], "relaxed_in": "r²SCAN", "starting_structure": "a calculated one from the Materials Project"}, "ground_state": {"method": "r²SCAN", "program": "dft", "energy_above_hull_meV_per_atom": 25, "magnetic_order": "ferrimagnetic"}, "notes_on_the_results": {"notes": ["The gradients are those of the magnetic state, whose order, uneven filling of the orbitals or slight distortion can give a site a gradient or an asymmetry that the structure's symmetry forbids. Where it makes a site's atoms differ, the largest is given. Vzz runs from ±0.82 to 0.96 at Na1, from −0.41 to −0.31 at Na2, from −16.5 to +17.3 at Fe, from +1.79 to +1.93 at S1 and from +2.35 to +2.61 at S2. An NQR line leaves out the hyperfine field of that order, which would split it.", "Where the asymmetry is near 1, Vzz's sign and axis say little.", "The remaining notes are on the crystal's structure and ground state.", "Its opposed Fe moments are equal, as in an antiferromagnet, and it counts as ferrimagnetic only because the cell that was calculated lacks the symmetry that relates their sites in the structure that is given.", "A distortion to a lower symmetry strains the crystal by up to 0.5% and shifts atoms by up to 0.07 Å, which is averaged out in the structure that is given.", "Without a U, the gap in r²SCAN of a compound with moments on an open d shell can be several times too narrow."]}, "run_times": {"this_property": ["r²SCAN single point with electric field gradients (44 atoms, 45 k-points, spin-polarised): 5.7 min on 16 vCPUs (AMD EPYC)."]}}